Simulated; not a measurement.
{"subject": "Diffusion of S along the Σ5 (310)[001] symmetric tilt boundary of W (bcc)", "series": ["Solutes and the host's own atoms diffusing along the Σ5 (310)[001] symmetric tilt boundary of W (bcc), in which the moving element changes", "Diffusion of S along grain boundaries of W (bcc), in which the boundary changes", "Diffusion of S along the Σ5 (310)[001] symmetric tilt boundary of metals, in which the host changes"], "method": "Plane-wave PAW r²SCAN, at a cutoff of 330 eV, with no spin–orbit coupling, zero-point energy, tunnelling or entropy. The periodic cell has 130 sites and one defect, 9.4 Å from its images. Its size is fixed, as are the atoms at its second boundary, 13.3 Å away. The perfect crystal's cell has 128 sites, and meshes that are about as dense. A learned potential proposed the defect's forms and the hops between them, some of several atoms at once, within about 4.5 Å of the boundary. An optimiser of ours then relaxed on r²SCAN's forces the forms that might be lowest, and the forms and saddles of the lowest routes, aiming at 0.03 eV/Å, on 5 k-points and with a Gaussian smearing of 0.25 eV. Those runs had no spin. Hops in which atoms pass from site to site in a ring round the cell were left out. Each relaxed hop was traced from end to end, in steps that move no atom by more than about 1 Å, so a short one may have no points but its ends and its top. No frequencies were calculated. Each energy is a single point on 26 k-points, with a search for lower electronic states, extrapolated from a smearing of 0.15 eV. There the program solves a few k-points and interpolates to the rest, and the search's trials take a coarser mesh. The other methods are such single points on r²SCAN's deciding structures, on 26 k-points, scaled to their own volume of W: PBEsol (330 eV, lengths × 0.9952) and RPBE (330 eV, lengths × 1.0091). Lengths, charges and moments are r²SCAN's. A route is a chain of hops that carries S on without end, at least partly along the named direction, and its migration barrier is its highest point over that defect's lowest form. A guest and its vacancy or extra atom travel together, within about half the cell's width, so routes on which they part are left out. Each activation energy counts from the lowest state in its own cell, so where the boundary binds the mover it can have a higher one than the crystal and still carry more. An activation energy adds the cost of forming that defect from the lowest state of S in the same cell, with the host's atoms taken from or given to the perfect crystal.", "known_errors": "In random cases without a gap, a second search, twice as hard and on another potential, changed the easiest direction's value by 0.03 eV on average (2% of the mean value), and by over 0.1 eV in 4 of 32, and the other direction's by 0.02 eV on average (1% of the mean value), and by over 0.1 eV in 3 of 32. In tests, mostly of metals' grain boundaries, a new search in a cell of about twice the area changed the easiest direction's value by 0.15 eV on average (8% of the mean value), and by over 0.1 eV in 7 of 12, and the other direction's by 0.13 eV on average (6% of the mean value), and by over 0.1 eV in 3 of 11. One ordered boundary or interface at 0 K isn't a real one, which is more disordered and has many routes.", "lab_check": "This sort missed its lab check, of activation energies in metals. Differences between guests in one metal were off by 0.41 eV, or 148% of their measured size. Differences between metals' self-diffusion were off by 0.50 eV, or 54% of their measured size. Most guests' measurements are of the triple product, which includes segregation, and were compared with the route's top over the guest in the perfect crystal. The median of three of our higher-energy boundaries stood for a polycrystal. Each was taken in its easiest direction, though a real polycrystal needs the harder ones too.", "clean_boundary": {"method": "r²SCAN", "crystal": "bcc", "sigma": 5, "disorientation_deg": 36.87, "energy_J_m2": 2.387, "excess_volume_A": 0.31, "work_of_separation_J_m2": 5.77, "roomiest_hole_radius_A": 2.23, "roomiest_hole_radius_in_the_bulk_A": 1.77, "repeat_in_coincidence_cells": 1, "found_by": "A search of 2,115 trials on interatomic potentials, ranked by the learned PET-MAD, varied the grains' slide, the boundary's number of atoms and its repeat, at the crystal's composition. r²SCAN relaxed the lowest candidates, and this is the lowest of those that ended soundly, or the simplest that ties with it."}, "in_the_perfect_crystal": [{"defect": "S on a site", "searched": {"PET-MAD": {"starts": 5, "forms": 1}, "r²SCAN": {"forms": 1}}, "forms": [{"form": "A", "S": {"neighbours_A": {"W": [2.48, 2.48, 2.48, 2.49, 2.74]}, "next_atom_beyond_those_A": 3.05, "Voronoi_volume_A3": 15.7, "from_the_nearest_W_site_A": 0.49, "Bader_charge_e": -0.99}, "over_the_lowest_form_eV": {"r²SCAN": 0.0}}], "lowest_form_over_the_lowest_state_of_S_here_eV": {"r²SCAN": 0.0, "PBEsol": 0.0, "RPBE": 0.0}}, {"defect": "S in place of W, with one W vacancy", "not_calculated": "The learned potential put this defect's forms, and any routes that it found, over 1 eV above another's."}, {"defect": "S as an interstitial, or on a site beside an interstitial W atom", "searched": {"PET-MAD": {"starts": 42, "forms": 2, "paths": 66}, "r²SCAN": {"forms": 2, "paths": 2, "further_tops_looked_at": 5}}, "forms": [{"form": "A", "S": {"neighbours_A": {"W": [2.11, 2.12, 2.31, 2.31, 2.31, 2.31]}, "next_atom_beyond_those_A": 3.57, "Voronoi_volume_A3": 11.3, "from_the_nearest_W_site_A": 1.58, "Bader_charge_e": -1.39}, "over_the_lowest_form_eV": {"r²SCAN": 0.0}}, {"form": "B", "S": {"neighbours_A": {"W": [2.15, 2.16, 2.17, 2.17]}, "next_atom_beyond_those_A": 2.8, "Voronoi_volume_A3": 12.0, "from_the_nearest_W_site_A": 1.72, "Bader_charge_e": -1.25}, "over_the_lowest_form_eV": {"r²SCAN": 0.22}}], "lowest_form_over_the_lowest_state_of_S_here_eV": {"r²SCAN": 3.44, "PBEsol": 3.66, "RPBE": 3.41}, "main_hops": [{"hop": 1, "between_forms": ["A", "B"], "atoms_that_move_A": [["S", 0.79]], "S_at_the_top": {"neighbours_A": {"W": [2.15, 2.16, 2.17, 2.17]}, "next_atom_beyond_those_A": 2.8, "Voronoi_volume_A3": 12.0, "Bader_charge_e": -1.25}, "top": "Its higher end, as no barrier was found between the two.", "top_over_its_two_ends_eV": {"r²SCAN": [0.22, 0.0]}, "top_over_the_lowest_form_eV": {"r²SCAN": 0.22}}], "lowest_route_in_any_direction": {"hops_in_a_repeat": 4, "repeat_A": 3.17, "highest_hop": 1, "migration_barrier_eV": {"r²SCAN": 0.22, "PBEsol": 0.2, "RPBE": 0.16}}}], "at_the_boundary": [{"defect": "S on a site", "searched": {"PET-MAD": {"starts": 21, "forms": 8}, "r²SCAN": {"forms": 4}}, "forms": [{"form": "A", "S": {"height_A": 0.77, "neighbours_A": {"W": [2.4, 2.42, 2.47, 2.49, 2.59, 2.62]}, "next_atom_beyond_those_A": 3.25, "Voronoi_volume_A3": 16.3, "from_the_nearest_W_site_A": 1.0, "Bader_charge_e": -1.12}, "over_the_lowest_form_eV": {"r²SCAN": 0.0}}], "lowest_form_over_the_lowest_state_of_S_here_eV": {"r²SCAN": 0.78, "PBEsol": 0.82, "RPBE": 0.67}}, {"defect": "S in place of W, with one W vacancy", "not_calculated": "The learned potential put this defect's forms, and any routes that it found, over 1 eV above another's."}, {"defect": "S as an interstitial, or on a site beside an interstitial W atom", "searched": {"PET-MAD": {"starts": 148, "forms": 42, "paths": 32}, "r²SCAN": {"forms": 3, "paths": 3}}, "forms": [{"form": "A", "S": {"height_A": 0.0, "neighbours_A": {"W": [2.34, 2.35, 2.42, 2.42, 2.45, 2.45, 2.56, 2.56]}, "next_atom_beyond_those_A": 3.37, "Voronoi_volume_A3": 12.2, "from_the_nearest_W_site_A": 2.13, "Bader_charge_e": -1.43}, "over_the_lowest_form_eV": {"r²SCAN": 0.0}}, {"form": "B", "S": {"height_A": 1.04, "neighbours_A": {"W": [2.32, 2.38, 2.39, 2.44, 2.51, 2.61, 2.62]}, "next_atom_beyond_those_A": 3.19, "Voronoi_volume_A3": 13.8, "from_the_nearest_W_site_A": 1.31, "Bader_charge_e": -1.27}, "host_atoms_well_off_their_sites": 1, "over_the_lowest_form_eV": {"r²SCAN": 1.05}}], "lowest_form_over_the_lowest_state_of_S_here_eV": {"r²SCAN": 0.0, "PBEsol": 0.0, "RPBE": 0.0}, "main_hops": [{"hop": 1, "between_forms": ["A", "B"], "atoms_that_move_A": [["S", 2.7], ["W", 1.29]], "S_at_the_top": {"height_A": 0.76, "neighbours_A": {"W": [2.23, 2.27, 2.33, 2.44, 2.53, 2.57]}, "next_atom_beyond_those_A": 3.06, "Voronoi_volume_A3": 14.0, "Bader_charge_e": -1.23}, "top_over_its_two_ends_eV": {"r²SCAN": [1.84, 0.79]}, "top_over_the_lowest_form_eV": {"r²SCAN": 1.84}}], "lowest_route_along_[001]": {"hops_in_a_repeat": 3, "repeat_A": {"[001]": 1.58, "[1-30]": 5.01}, "highest_hop": 1, "migration_barrier_eV": {"r²SCAN": 1.84, "PBEsol": 1.7, "RPBE": 1.6}}, "lowest_route_along_[1-30]": {"hops_in_a_repeat": 3, "repeat_A": {"[001]": 1.58, "[1-30]": 5.01}, "highest_hop": 1, "migration_barrier_eV": {"r²SCAN": 1.84, "PBEsol": 1.7, "RPBE": 1.6}}}], "result": {"in the perfect crystal": {"carried_in_r²SCAN_by": "S as an interstitial, or on a site beside an interstitial W atom", "activation_energy_eV": {"r²SCAN": 3.66, "PBEsol": 3.86, "RPBE": 3.57}}, "along [001]": {"carried_in_r²SCAN_by": "S as an interstitial, or on a site beside an interstitial W atom", "activation_energy_eV": {"r²SCAN": 1.84, "PBEsol": 1.7, "RPBE": 1.6}}, "along [1-30]": {"carried_in_r²SCAN_by": "S as an interstitial, or on a site beside an interstitial W atom", "activation_energy_eV": {"r²SCAN": 1.84, "PBEsol": 1.7, "RPBE": 1.6}}, "segregation_energy_eV_negative_if_bound": {"r²SCAN": -3.02, "PBEsol": -2.76, "RPBE": -2.57}, "easiest_top_over_the_lowest_state_in_the_perfect_crystal_eV": {"r²SCAN": -1.18, "PBEsol": -1.05, "RPBE": -0.97}, "easiest_direction_less_the_perfect_crystal_eV": {"r²SCAN": -1.82, "PBEsol": -2.16, "RPBE": -1.97}, "agreement": "The methods agree on the sign. In r²SCAN, PBEsol and RPBE the activation energy is lower along the boundary. They span 0.34 eV, or 16% of the largest.", "with_the_segregation_energy_counted": {"about": "That difference plus the segregation energy is the change in the activation energy of the flux of S, while it's dilute and in equilibrium with the perfect crystal. A strongly bound one soon fills its sites, and then gains less.", "easiest_direction_less_the_perfect_crystal_eV": {"r²SCAN": -4.84, "PBEsol": -4.91, "RPBE": -4.54}, "agreement": "The methods agree on the sign. In r²SCAN, PBEsol and RPBE that flux has a lower activation energy along the boundary. They span 0.37 eV, or 8% of the largest."}, "log10_rates": {"about": "The common logarithm of (kT/h) exp(−E/kT), per second, with that activation energy as E. The prefactor is assumed, and entropies and correlation are left out, so it may be off by a few powers of ten.", "at_100_C": {"easiest direction": {"r²SCAN": -12.0, "PBEsol": -10.1, "RPBE": -8.7, "spread": 3.3}, "perfect crystal": {"r²SCAN": -36.5, "PBEsol": -39.2, "RPBE": -35.3, "spread": 3.9}}, "at_400_C": {"easiest direction": {"r²SCAN": -0.6, "PBEsol": 0.4, "RPBE": 1.2, "spread": 1.8}, "perfect crystal": {"r²SCAN": -14.3, "PBEsol": -15.8, "RPBE": -13.6, "spread": 2.2}}}}, "structures": {"of": "S as an interstitial, or on a site beside an interstitial W atom, at the boundary, relaxed in r²SCAN", "cell_A": [[7.9225, 5.0106, 0.0], [-7.9225, 5.0106, 0.0], [0.0, 0.0, 26.6772]], "boundary_at_z_A": 13.34, "symbols": "W W W W W W W W W W W W W W W W W W W W W W W W W W W W W W W W W W W W W W W W W W W W W W W W W W W W W W W W W W W W W W W W W W W W W W W W W W W W W W W W W W W W W W W W W W W W W W W W W W W W W W W W W W W W W W W W W W W W W W W W W W W W W W W W W W S", "lowest_form_A": [[-1.58, 9.49, 0.0], [-1.21, 6.52, 1.23], [-1.96, 6.52, 25.45], [1.58, 9.49, 0.0], [1.96, 6.52, 1.23], [1.21, 6.52, 25.45], [3.17, 4.48, 0.0], [3.54, 1.51, 1.23], [2.8, 1.51, 25.45], [4.75, 9.49, 0.0], [5.13, 6.52, 1.23], [4.38, 6.52, 25.45], [7.92, 9.49, 0.0], [8.3, 6.52, 1.23], [7.55, 6.52, 25.45], [-2.88, 8.52, 2.14], [-2.88, 5.5, 3.15], [-1.3, 7.52, 4.16], [-2.9, 9.52, 5.14], [-2.9, 6.51, 6.14], [-1.32, 8.52, 7.15], [-4.5, 5.5, 8.15], [-2.93, 7.51, 9.12], [-1.34, 9.53, 10.13], [-1.36, 6.46, 11.07], [-3.25, 5.47, 13.36], [-3.42, 8.54, 14.6], [-1.81, 6.46, 15.61], [-1.83, 9.53, 16.55], [-3.42, 7.5, 17.55], [-1.84, 5.5, 18.53], [-1.85, 8.52, 19.53], [-3.44, 6.51, 20.54], [-0.27, 9.52, 21.53], [-1.87, 7.52, 22.52], [-3.46, 5.5, 23.52], [-3.46, 8.52, 24.54], [0.29, 8.52, 2.14], [0.29, 5.5, 3.15], [1.87, 7.52, 4.16], [0.27, 9.52, 5.15], [0.27, 6.51, 6.14], [1.85, 8.52, 7.15], [-1.33, 5.5, 8.14], [0.25, 7.5, 9.13], [1.82, 9.51, 10.16], [1.8, 6.5, 11.18], [0.25, 8.54, 12.07], [0.08, 5.47, 13.32], [-0.18, 8.59, 14.69], [1.36, 6.48, 15.53], [1.36, 9.54, 16.56], [-0.24, 7.51, 17.56], [1.33, 5.5, 18.53], [1.33, 8.52, 19.53], [-0.27, 6.51, 20.54], [2.9, 9.52, 21.53], [1.3, 7.52, 22.52], [-0.29, 5.5, 23.52], [-0.29, 8.52, 24.54], [1.87, 3.51, 2.14], [1.87, 0.49, 3.15], [3.45, 2.51, 4.16], [1.86, 4.51, 5.15], [1.85, 1.5, 6.14], [3.43, 3.5, 7.15], [0.26, 0.5, 8.15], [1.83, 2.48, 9.13], [3.39, 4.53, 10.11], [3.39, 1.47, 11.15], [1.89, 3.49, 12.08], [1.58, 0.53, 13.34], [1.3, 3.47, 14.59], [2.95, 1.5, 15.5], [2.93, 4.5, 16.52], [1.34, 2.49, 17.54], [2.92, 0.5, 18.53], [2.9, 3.51, 19.52], [1.32, 1.5, 20.54], [4.48, 4.51, 21.53], [2.88, 2.51, 22.52], [1.29, 0.49, 23.52], [1.3, 3.51, 24.54], [3.46, 8.52, 2.14], [3.46, 5.5, 3.15], [5.04, 7.52, 4.16], [3.44, 9.52, 5.15], [3.44, 6.51, 6.14], [5.02, 8.52, 7.16], [1.83, 5.51, 8.14], [3.41, 7.5, 9.13], [4.99, 9.51, 10.15], [4.99, 6.5, 11.15], [3.46, 8.48, 12.08], [3.18, 5.54, 13.33], [2.87, 8.51, 14.6], [4.51, 6.5, 15.5], [4.5, 9.51, 16.53], [2.92, 7.5, 17.55], [4.49, 5.51, 18.53], [4.49, 8.51, 19.52], [2.9, 6.51, 20.54], [6.06, 9.52, 21.53], [4.47, 7.52, 22.52], [2.88, 5.5, 23.52], [2.88, 8.52, 24.54], [6.62, 8.52, 2.14], [6.63, 5.5, 3.15], [8.2, 7.52, 4.16], [6.61, 9.52, 5.15], [6.61, 6.51, 6.14], [8.18, 8.51, 7.15], [5.0, 5.51, 8.14], [6.59, 7.5, 9.14], [8.17, 9.51, 10.15], [8.16, 6.5, 11.18], [6.63, 8.48, 12.08], [6.34, 5.63, 13.34], [6.04, 8.49, 14.6], [7.69, 6.51, 15.53], [7.68, 9.51, 16.52], [6.08, 7.5, 17.54], [7.67, 5.51, 18.54], [7.66, 8.52, 19.52], [6.07, 6.51, 20.54], [9.23, 9.52, 21.53], [7.64, 7.52, 22.51], [6.05, 5.5, 23.52], [6.05, 8.52, 24.54], [-2.98, 8.59, 11.99], [-1.58, 7.27, 13.34]], "top_of_the_easiest_route_A": [[-1.58, 9.49, 0.0], [-1.21, 6.52, 1.23], [-1.96, 6.52, 25.45], [1.58, 9.49, 0.0], [1.96, 6.52, 1.23], [1.21, 6.52, 25.45], [3.17, 4.48, 0.0], [3.54, 1.51, 1.23], [2.8, 1.51, 25.45], [4.75, 9.49, 0.0], [5.13, 6.52, 1.23], [4.38, 6.52, 25.45], [7.92, 9.49, 0.0], [8.3, 6.52, 1.23], [7.55, 6.52, 25.45], [-2.88, 8.53, 2.14], [-2.87, 5.52, 3.16], [-1.29, 7.55, 4.16], [-2.88, 9.55, 5.14], [-2.89, 6.55, 6.14], [-1.3, 8.56, 7.15], [-4.48, 5.56, 8.16], [-2.9, 7.56, 9.13], [-1.3, 9.6, 10.12], [-1.34, 6.57, 11.15], [-3.08, 5.51, 13.29], [-4.2, 8.05, 14.15], [-1.8, 6.47, 15.5], [-1.88, 9.44, 16.49], [-3.46, 7.45, 17.49], [-1.86, 5.46, 18.53], [-1.88, 8.47, 19.51], [-3.45, 6.47, 20.53], [-0.29, 9.48, 21.54], [-1.88, 7.5, 22.51], [-3.47, 5.48, 23.52], [-3.46, 8.51, 24.54], [0.29, 8.53, 2.14], [0.3, 5.52, 3.15], [1.88, 7.55, 4.16], [0.29, 9.55, 5.15], [0.28, 6.55, 6.14], [1.87, 8.57, 7.15], [-1.31, 5.56, 8.15], [0.27, 7.56, 9.12], [1.86, 9.59, 10.16], [1.83, 6.58, 11.15], [0.26, 8.54, 12.05], [0.01, 5.6, 13.32], [0.15, 8.53, 14.66], [1.38, 6.39, 15.52], [1.36, 9.46, 16.67], [-0.26, 7.45, 17.54], [1.31, 5.45, 18.52], [1.3, 8.46, 19.55], [-0.29, 6.47, 20.53], [2.88, 9.48, 21.54], [1.29, 7.49, 22.52], [-0.3, 5.48, 23.52], [-0.3, 8.51, 24.54], [1.87, 3.52, 2.14], [1.88, 0.51, 3.16], [3.46, 2.54, 4.16], [1.87, 4.54, 5.14], [1.87, 1.54, 6.14], [3.45, 3.55, 7.15], [0.29, 0.56, 8.15], [1.86, 2.56, 9.14], [3.42, 4.6, 10.11], [3.42, 1.56, 11.2], [1.88, 3.61, 12.06], [1.68, 0.59, 13.32], [1.05, 3.43, 14.5], [2.83, 1.3, 15.64], [2.88, 4.41, 16.47], [1.28, 2.45, 17.57], [2.91, 0.44, 18.58], [2.88, 3.46, 19.52], [1.29, 1.46, 20.54], [4.46, 4.47, 21.53], [2.87, 2.48, 22.52], [1.28, 0.47, 23.53], [1.29, 3.5, 24.54], [3.46, 8.54, 2.14], [3.47, 5.52, 3.15], [5.05, 7.55, 4.16], [3.45, 9.55, 5.15], [3.45, 6.55, 6.14], [5.04, 8.56, 7.15], [1.85, 5.57, 8.13], [3.44, 7.57, 9.13], [5.02, 9.59, 10.15], [5.02, 6.58, 11.13], [3.5, 8.55, 12.09], [3.17, 5.72, 13.28], [2.94, 8.48, 14.6], [4.5, 6.42, 15.5], [4.52, 9.45, 16.56], [2.92, 7.42, 17.55], [4.47, 5.44, 18.51], [4.48, 8.46, 19.54], [2.88, 6.46, 20.53], [6.05, 9.49, 21.53], [4.46, 7.49, 22.52], [2.87, 5.48, 23.52], [2.87, 8.51, 24.54], [6.63, 8.53, 2.14], [6.64, 5.52, 3.15], [8.22, 7.55, 4.16], [6.62, 9.55, 5.15], [6.62, 6.55, 6.14], [8.21, 8.56, 7.15], [5.03, 5.56, 8.13], [6.62, 7.57, 9.13], [8.18, 9.6, 10.13], [8.21, 6.58, 11.17], [6.66, 8.57, 12.07], [6.51, 5.82, 13.24], [6.01, 8.45, 14.58], [7.67, 6.41, 15.6], [7.63, 9.49, 16.53], [6.06, 7.44, 17.54], [7.63, 5.45, 18.56], [7.63, 8.47, 19.53], [6.04, 6.46, 20.53], [9.22, 9.49, 21.53], [7.62, 7.49, 22.52], [6.04, 5.48, 23.53], [6.04, 8.51, 24.54], [-2.9, 8.65, 11.94], [-2.01, 8.62, 14.1]]}, "run_times": ["search for forms and paths on the learned potential PET-MAD, 15 runs (127 to 131 atoms): 1 to 1,733 s each on 8 vCPUs (AMD EPYC, AMD EPYC 9755, Intel Xeon).", "search for forms and paths on the learned potential PET-MAD, 3 runs (129 to 131 atoms): 21 to 3,132 s each on 16 vCPUs (AMD EPYC 9755, Intel Xeon).", "force constants on the learned potential PET-MAD, from which DFT's optimiser starts, 6 runs (130 to 131 atoms): 35 to 64 s each on 8 vCPUs (AMD EPYC, AMD EPYC 9755, Intel Xeon).", "r²SCAN relaxations of forms, paths and saddles in the DFT code, 6 runs (130 to 131 atoms): 11 to 45 s each on one H100.", "r²SCAN single point, with a search for lower electronic states, in the DFT code, 8 runs (128 to 131 atoms): 27 to 39 s each on one H100.", "PBEsol stresses of the perfect crystal, for its lattice, in the DFT code (1 atoms): 4 s on 16 vCPUs (AMD EPYC).", "PBEsol single point, with a search for lower electronic states, in the DFT code, 6 runs (128 to 131 atoms): 13 to 26 s each on one H100.", "RPBE stresses of the perfect crystal, for its lattice, in the DFT code (1 atoms): 5 s on 16 vCPUs (AMD EPYC).", "RPBE single point, with a search for lower electronic states, in the DFT code, 6 runs (128 to 131 atoms): 14 to 22 s each on one H100.", "r²SCAN single point, with a search for lower electronic states, in the DFT code, 2 runs (128 to 130 atoms): 241 to 493 s each on 16 vCPUs (AMD EPYC).", "PBEsol single point, with a search for lower electronic states, in the DFT code, 2 runs (128 to 130 atoms): 88 to 247 s each on 16 vCPUs (AMD EPYC).", "RPBE single point, with a search for lower electronic states, in the DFT code, 2 runs (128 to 130 atoms): 81 to 283 s each on 16 vCPUs (AMD EPYC).", "r²SCAN relaxations of forms, paths and saddles in the DFT code, 7 runs (128 to 129 atoms): 189 to 2,178 s each on 8 vCPUs (AMD EPYC 9755)."]}